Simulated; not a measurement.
{"formula": "Sr2Bi4Ti5O18", "space_group": "P1", "property": "band gap", "method": {"name": "HSE06, without phonons or spin–orbit coupling, but for the values that name the coupling", "program": "dft", "known_error": "In our tests on 25 oxides of early transition metals to which it gave 2 to 4 eV, HSE06 missed the measured gap, mostly an edge of absorption, by 0.4 eV on average, and was usually too wide."}, "notes": ["The change that spin–orbit coupling makes to the gap is from HSE06 made self-consistent with it.", "Coordinates of k are in the reciprocal axes of the conventional cell."], "caution": "The crystal's structure or ground state is in some doubt; see the notes after the results.", "values": {"band_gap_eV": 3.89, "gap_type": "indirect", "valence_top_at": "zone-boundary point k = (0.5, −0.5, 0.5)", "conduction_bottom_at": "zone-boundary point k = (0, 0, 0.5)", "least_direct_gap_eV": 3.94, "least_direct_gap_at": "Γ", "band_gap_with_spin_orbit_eV": 3.56, "gap_type_with_spin_orbit": "indirect, but nearly direct", "least_direct_gap_with_spin_orbit_eV": 3.58}, "structure": {"cell": {"a": 5.473, "b": 5.495, "c": 24.635, "alpha": 96.37, "beta": 90.17, "gamma": 90.63}, "sites": [["Sr", "1a", 0, 0, 0], ["Sr", "1a", -0.0022, 0.1676, 0.3319], ["Sr", "1a", 0.4901, 0.67, 0.3325], ["Sr", "1a", 0.4995, 0.5877, 0.1707], ["Bi", "1a", 0.003, 0.2017, 0.5015], ["Bi", "1a", 0.0184, 0.0428, 0.1633], ["Bi", "1a", 0.0296, 0.8228, 0.7981], ["Bi", "1a", 0.4892, 0.3257, 0.7971], ["Bi", "1a", 0.4978, 0.7007, 0.5015], ["Bi", "1a", 0.5263, 0.4701, 0.9849], ["Bi", "1a", 0.53, 0.7651, 0.6938], ["Bi", "1a", 0.9822, 0.2663, 0.6946], ["Ti", "1a", -0.0025, 0.5399, 0.0857], ["Ti", "1a", 0.01, 0.4591, 0.9124], ["Ti", "1a", 0.4927, 0.9469, 0.9124], ["Ti", "1a", 0.4966, 0.1304, 0.252], ["Ti", "1a", 0.4965, 0.2076, 0.4119], ["Ti", "1a", 0.4989, 0.2897, 0.5828], ["Ti", "1a", 0.5039, 0.0561, 0.086], ["Ti", "1a", 1.0023, 0.7911, 0.583], ["Ti", "1a", 0.9972, 0.7072, 0.4124], ["Ti", "1a", 0.994, 0.6281, 0.2533], ["O", "1a", 0.029, 0.6455, 0.1737], ["O", "1a", 0.0345, 0.4363, 0.8415], ["O", "1a", 0.0505, 0.7975, 0.4928], ["O", "1a", 0.1971, 0.857, 0.0877], ["O", "1a", 0.2189, 0.4613, 0.4059], ["O", "1a", 0.2073, 0.0982, 0.5789], ["O", "1a", 0.2504, 0.2252, 0.9316], ["O", "1a", 0.2305, 0.3968, 0.2589], ["O", "1a", 0.2504, 0.8963, 0.2623], ["O", "1a", 0.2419, 0.079, 0.7469], ["O", "1a", 0.2654, 0.5768, 0.7473], ["O", "1a", 0.2468, 0.7197, 0.9335], ["O", "1a", 0.2818, 0.5969, 0.5786], ["O", "1a", 0.2632, 0.9614, 0.4049], ["O", "1a", 0.2632, 0.3444, 0.0897], ["O", "1a", 0.432, 0.0948, 0.1738], ["O", "1a", 0.4336, 0.2928, 0.4928], ["O", "1a", 0.4596, 0.9207, 0.8414], ["O", "1a", 0.5231, 0.0455, 0.0121], ["O", "1a", 0.5328, 0.1997, 0.3342], ["O", "1a", 0.5598, 0.3459, 0.6541], ["O", "1a", 0.7123, 0.5211, 0.4226], ["O", "1a", 0.7192, 0.8069, 0.0984], ["O", "1a", 0.7366, 0.2251, 0.9251], ["O", "1a", 0.7261, 0.4111, 0.2469], ["O", "1a", 0.7264, 0.0378, 0.5612], ["O", "1a", 0.742, 0.081, 0.7477], ["O", "1a", 0.75, 0.9104, 0.2481], ["O", "1a", 0.7637, 0.5788, 0.7476], ["O", "1a", 0.7393, 0.7111, 0.927], ["O", "1a", 0.7618, 0.5391, 0.5603], ["O", "1a", 0.7627, 0.3, 0.1026], ["O", "1a", 0.7713, 0.0196, 0.4209], ["O", "1a", 0.9386, 0.8423, 0.6544], ["O", "1a", 0.9482, 0.5023, 0.0118], ["O", "1a", 0.9503, 0.6891, 0.3338]], "relaxed_in": "r²SCAN", "starting_structure": "a calculated one from the Materials Project"}, "ground_state": {"method": "r²SCAN", "program": "dft", "energy_above_hull_meV_per_atom": 3, "band_gap_eV": 2.67, "band_gap_with_spin_orbit_eV": 2.59, "magnetic_order": "none"}, "notes_on_the_results": {"notes": ["The remaining notes are on the crystal's structure and ground state.", "The crystal's relaxation moved far from the starting structure."]}, "run_times": {"this_property": ["HSE06 single point with band energies, 2 runs (58 atoms): 67 s (9 k-points, bands at 2 k-points) and 2.4 min (12 k-points, bands at 6 k-points) on 32 vCPUs (Intel Xeon).", "HSE06+SOC single point with band energies (58 atoms, 9 k-points, bands at 2 k-points): 14 min on 32 vCPUs (Intel Xeon).", "Together these used 9.6 vCPU-hours."]}}